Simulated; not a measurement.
{"reaction": "BMe3(OMe2) → BMe3 + Me2O", "what": "Loss of OMe2 from (dimethyl ether)trimethylboron as a neutral molecule, in the gas", "ligands": {"Me": "methyl", "OMe2": "dimethyl ether"}, "about": "Each species is calculated as one uncharged molecule in vacuum, in its lowest form found, whatever its form in a real solid, liquid or vapour. Molecules are chosen to fill series, and some have never been made.", "series": ["Loss of OMe2 from MMe3(OMe2) as a neutral molecule, in the gas", "Loss of L from BMe3L as a neutral molecule, in the gas", "Loss of OMe2 from B(OMe2)Z3 as a neutral molecule, in the gas"], "method": {"program": "The DFT code, in Gaussian basis sets, with all electrons and scalar relativity (X2C).", "structures": "Shapes, conformers and spins were searched with the learned potential OrbMol-v2. The lowest few of each spin were then relaxed in PBE0-D3(BJ), which also gave the harmonic vibrations. That used x2c-TZVPPall on C and H, and the energies' basis on other atoms.", "energies": "Single points on those structures, each with a search for lower electronic states, in x2c-TZVPPall (quadruple zeta from K on) with added diffuse functions, and with no counterpoise correction. Open shells are unrestricted, and so is a singlet where that lowers it. Each species has the spin that is lowest in ωB97M-V, which is the main method. ωB97M(2) is a double hybrid.", "CCSD(T)": "On restricted Hartree–Fock orbitals, in x2c-TZVPPall, plus MP2's change on going to x2c-QZVPPall with added diffuse functions. Hf to Hg instead have cc-pwCVTZ-PP and cc-pwCVQZ-PP, with core potentials. The valence is correlated, with any shells just under it, and the rest is frozen. It isn't extrapolated to a complete basis.", "thermal_terms": "An ideal gas at 1 bar, of rigid rotors with PBE0-D3(BJ)'s unscaled harmonic vibrations. The entropy of modes under about 100 cm⁻¹ is damped by Grimme's formula. Only one conformer counts, so entropies and free energies of floppy molecules are rough. All the methods share these terms, and the spin–orbit shift.", "charges_and_bond_orders": "Intrinsic charges and spin populations come from the DFT code's own form of intrinsic atomic orbitals, and bond orders are Wiberg–Mayer indices in similar orbitals.", "spin_orbit_coupling": "Only degenerate radicals' first-order lowering is counted, from their PBE0 orbitals, or for a free atom from the DFT code's built-in PBE atom."}, "check_against_measurements": "On 25 measured binding enthalpies of neutral ligands (mostly CO on transition metals, and amines and ethers on group 13), ωB97M-V is off by a mean of 13 kJ/mol (12%), and misses the marks that were set beforehand. Its changes between like molecules are 52% off, and 23 of the 27 clear ones have the right sign. The other methods' mean errors are PBE0-D3(BJ) 14% (a miss), r²SCAN-D4 17% (a miss), ωB97M(2) 27% (a miss), CCSD(T) 9.9% on 18. CCSD(T)'s leaves out 2 cases with a free Cu atom or opposed spins, withheld by a rule made after this check showed that such values can be far off.", "check_of_the_search": "Of 139 random reactions that were searched again, with 2.5 times the effort and other random starts, 0 of 263 species and 2 of 32 saddles came out over 4 kJ/mol lower. The largest fall in a barrier was 41 kJ/mol (13%). The reaction enthalpies moved by a mean of 0.1 kJ/mol (0.04%). That leaves out 1 whose repeat hadn't ended.", "products_less_reactants": {"enthalpy_at_298_K_kJ_per_mol": {"ωB97M-V": 21.2, "PBE0-D3(BJ)": 15.9, "r²SCAN-D4": 17.3, "ωB97M(2)": 23.1, "CCSD(T)": 26.1}, "agreement": "The 5 values agree on its sign. They span 10 kJ/mol, or 48% of ωB97M-V's.", "its_parts_kJ_per_mol": {"ωB97M-V electronic energy": 30.8, "spin–orbit shift": 0.0, "PBE0-D3(BJ) zero-point energy": -12.9, "heating to 298 K": 3.3}, "PBE0-D3(BJ)_entropy_at_298_K_J_per_mol_K": 175, "ωB97M-V_Gibbs_energy_at_1_bar_kJ_per_mol": {"298 K": -31, "500 K": -64, "700 K": -96}, "D3(BJ)_dispersion's_part_of_PBE0's_value_kJ_per_mol": 16.9}, "the_broken_bond_in_PBE0-D3(BJ)": {"ligand": "OMe2", "distances_Å": {"B–O": 1.829}, "bond_order": 0.42, "relaxed_force_constant_N_per_m": 29, "ligand's_intrinsic_charge_e": 0.27, "ligand's_Bader_charge_e": 0.05, "electronic_energy_to_part_the_unrelaxed_fragments_kJ_per_mol": 73, "their_relaxation_afterwards_kJ_per_mol": {"the rest": -45, "the ligand": -2}}, "ceilings_on_the_rate": {"method": "A rough ceiling, as no path was searched: the equilibrium constant, times the rate at which the two products would rejoin if every collision of hard spheres 5 Å across did so, and at most kT/h. A barrier to rejoining, a change of spin or the need to line up makes the real rate lower, perhaps by powers of ten. It's the forward rate alone, in the high-pressure limit, so a small molecule at a reactor's pressure can be far slower, and a surface far faster. The rates aren't checked against measurements, and an error of 10 kJ/mol changes one 8-fold at 300 °C. The methods share their entropies, whose error can be tenfold too, and isn't in the spread.", "200 °C": "In every method it's at the cap that kT/h sets, 10^13.0 per s, so the energies don't limit it.", "300 °C": "In every method it's at the cap that kT/h sets, 10^13.1 per s, so the energies don't limit it.", "400 °C": "In every method it's at the cap that kT/h sets, 10^13.1 per s, so the energies don't limit it."}, "species": [{"species": "BMe3(OMe2)", "name": "(dimethyl ether)trimethylboron", "formula": "C5H15BO", "spin": "singlet", "starts_relaxed": {"by the learned potential": 40, "by DFT, until clearly higher": 3}, "in_PBE0-D3(BJ)": {"bonds_to_the_centre": [{"ligand": "Me", "count": 3, "distances_Å": {"B–C": 1.599}, "bond_order": 0.98, "relaxed_force_constant_N_per_m": 314, "ligand's_intrinsic_charge_e": -0.19}, {"ligand": "OMe2", "count": 1, "distances_Å": {"B–O": 1.829}, "bond_order": 0.42, "relaxed_force_constant_N_per_m": 29, "ligand's_intrinsic_charge_e": 0.27}], "angles_degrees": {"C–B–C": [114, 116], "C–B–O": [102, 104]}, "centre's_charge_e": {"intrinsic": 0.29, "Bader": 1.99}, "dipole_moment_D": 3.61, "highest_filled_level_eV": -7.55, "orbital_gap_eV": 7.22, "zero_point_energy_kJ_per_mol": 518.0, "entropy_at_298_K_J_per_mol_K": 412, "strongest_harmonic_infrared_bands_[cm⁻¹,km/mol]": [[914, 173], [1202, 80], [1323, 171], [3089, 130], [3094, 88]], "atoms_Å": "B 0.000 0.000 0.000; C -1.032 0.840 -0.886; H -1.941 0.294 -1.160; H -0.537 1.089 -1.831; H -1.331 1.797 -0.444; C 1.265 0.803 0.560; H 1.994 0.880 -0.254; H 1.777 0.286 1.379; H 1.062 1.830 0.876; C 0.340 -1.474 -0.520; H 0.806 -2.105 0.244; H -0.503 -2.022 -0.952; H 1.076 -1.378 -1.326; C -1.243 0.777 2.341; O -0.935 -0.348 1.533; C -2.056 -1.207 1.395; H -1.592 0.431 3.316; H -2.015 1.390 1.868; H -0.333 1.355 2.458; H -2.390 -1.521 2.386; H -2.871 -0.695 0.875; H -1.737 -2.070 0.821"}}, {"species": "BMe3", "name": "trimethylborane", "formula": "C3H9B", "spin": "singlet", "starts_relaxed": {"by the learned potential": 16, "by DFT, until clearly higher": 1}, "in_PBE0-D3(BJ)": {"bonds_to_the_centre": [{"ligand": "Me", "count": 3, "distances_Å": {"B–C": 1.568}, "bond_order": 1.03, "relaxed_force_constant_N_per_m": 368, "ligand's_intrinsic_charge_e": -0.14}], "angles_degrees": {"C–B–C": [120]}, "centre's_charge_e": {"intrinsic": 0.41, "Bader": 2.01}, "dipole_moment_D": 0.0, "highest_filled_level_eV": -8.5, "orbital_gap_eV": 8.29, "zero_point_energy_kJ_per_mol": 295.4, "entropy_at_298_K_J_per_mol_K": 322, "strongest_harmonic_infrared_bands_[cm⁻¹,km/mol]": [[985, 27], [1180, 108], [1324, 262], [3081, 29], [3124, 89]], "atoms_Å": "B 0.000 0.000 0.000; C 1.081 -0.205 -1.118; H 1.787 0.635 -1.079; H 0.628 -0.141 -2.113; H 1.655 -1.131 -1.052; C -0.105 -1.022 1.185; H 0.853 -1.059 1.718; H -0.892 -0.817 1.913; H -0.245 -2.036 0.796; C -0.974 1.227 -0.068; H -1.012 1.754 0.891; H -1.993 0.848 -0.220; H -0.764 1.949 -0.860"}}, {"species": "Me2O", "name": "dimethyl ether", "formula": "C2H6O", "smiles": "COC", "spin": "singlet"}], "run_times": ["search over shapes, conformers and spins, with the learned potential OrbMol-v2, 3 runs (9 to 22 atoms): 13 to 89 s each on 4 vCPUs (AMD EPYC).", "PBE0-D3(BJ) relaxations and vibrations, in the DFT code (22 atoms): 121 s on 8 vCPUs (AMD EPYC).", "single points in four functionals, with PBE0's charges and bond orders, in the DFT code (22 atoms): 83 s on 8 vCPUs (AMD EPYC).", "PBE0-D3(BJ) relaxations and vibrations, in the DFT code, 2 runs (9 to 13 atoms): 11 to 20 s each on 4 vCPUs (AMD EPYC).", "single points in four functionals, with PBE0's charges and bond orders, in the DFT code, 2 runs (9 to 13 atoms): 22 to 42 s each on 4 vCPUs (AMD EPYC).", "CCSD(T) in a triple-zeta basis, and MP2 in a quadruple-zeta one, in the DFT code (22 atoms): 407 s on 16 vCPUs (AMD EPYC).", "CCSD(T) in a triple-zeta basis, and MP2 in a quadruple-zeta one, in the DFT code, 2 runs (9 to 13 atoms): 9 to 21 s each on 8 vCPUs (AMD EPYC).", "PBE0-D3(BJ) single points of the two unrelaxed fragments, in the DFT code (13 atoms): 8 s on 4 vCPUs (AMD EPYC)."]}